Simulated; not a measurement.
{"formula": "BaMg(CO3)2", "space_group": "R-3", "property": "point defect", "of": {"defect": "interstitial H"}, "method": {"name": "HSE06 supercell at one k-point, with the atoms held where r²SCAN left them after a search in PBEsol, and corrected for its size", "program": "VASP 6.6.1, with our DFT code for the band gap and the permittivities, and pydefect 0.10.1 for the correction", "known_error": "Hydrogen's levels were 0.09 eV from measured ones on average in eight semiconductors, though in wide gaps it came out deep where a shallow state is also seen."}, "notes": ["Charges from +1 to −1 were calculated, in a supercell of 60 atoms whose images lie 9.5 Å apart. There, at one mean-value k-point, away from Γ, VASP relaxed ten defect structures with PBEsol, and then, with r²SCAN, the best at each charge that the defect held. A relaxation stops, often at its first step in the second functional, once it is predicted to gain under 4 meV more in the first or 8 meV in the second, and that gain is counted. One that runs out of steps may have up to 50 meV left. The size correction (after Kumagai and Oba) uses a static permittivity of 9.2 to 12.8 by axis.", "Only its likeliest places were calculated, so a lower one may have been missed. Only the nearest neighbours are listed, so longer bonds may be left out.", "The remaining notes are on the crystal's structure and ground state.", "The gap in r²SCAN is typically 20 to 30% too narrow, by our tests."], "caution": "Some of these results are doubtful; see the notes after them.", "structure": {"cell": {"a": 5.031, "c": 16.669}, "sites": [["Ba", "3a", 0, 0, 0], ["Mg", "3b", 0, 0, 0.5], ["C", "6c", 0, 0, 0.2395], ["O", "18f", 0.0408, 0.4908, 0.9083]], "relaxed_in": "r²SCAN", "starting_structure": "a calculated one from the Alexandria database"}, "values": {"host_band_gap_eV": 6.25, "stable_charges": [1, -1], "transition_levels": [{"charges": "+1/-1", "above_valence_band_eV": 3.17, "below_conduction_band_eV": 3.08}]}, "ground_state": {"method": "r²SCAN", "program": "our DFT code", "energy_above_hull_meV_per_atom": 2, "magnetic_order": "none"}, "notes_on_the_results": {"notes": ["VASP then ran HSE06 on four of the defect's structures and on the perfect cell, with the atoms held. Those are the states that were stable in r²SCAN or might become so, and the hybrid hasn't tested any other charge. The valence-band top is the perfect cell's highest level, moved by r²SCAN's step from its k-point to the true top, and the gap of 6.3 eV is HSE06's by our DFT code.", "As the Fermi level rises through the gap, the defect's charge goes from +1 to −1. (+1/−1) lies 3.17 eV above the valence-band top and 3.08 eV below the conduction-band bottom. It takes more than one electron at once (negative U), and there the charge 0 lies 1.63 eV higher.", "Counting from the valence-band top, the study from r²SCAN's energies, in the same gap, has (+1/−1) at 3.08 eV.", "At a charge of +1, it has 2 O at 1.11 to 1.32 Å. At a charge of −1, it has 1 C at 1.11 Å.", "HSE06 often makes so wide a gap too narrow, by a few tenths of an eV or, in the widest, by over 2 eV, so levels may lie further from one edge or both than is given, and one just inside the true gap may be missed.", "Another form of this crystal is 1 meV per atom lower, so this one may be unstable to a distortion that this supercell can't hold."]}, "run_times": {"this_property": ["Our DFT code, r²SCAN single point, 2 runs (10 atoms): 4 s (81 k-points) and 7 s (320 k-points) on 4 vCPUs (Intel Xeon).", "Our DFT code, HSE06 single point (10 atoms, 50 k-points): 8 s on 16 vCPUs (AMD EPYC).", "Our DFT code, r²SCAN single point with band energies (10 atoms, 196 k-points, bands at 4 k-points): 7 s on 4 vCPUs (Intel Xeon).", "Our DFT code, r²SCAN DFPT Γ-point phonons, permittivity and Born charges with their ground state (10 atoms, 81 k-points, further k-points of its own for the field's response): 10 s on 16 vCPUs (AMD EPYC).", "pydefect, finite-size charge corrections, 20 runs: 2 to 3 s each on 4 vCPUs, summing to 48 s.", "Its runs, timed or not, include those on the perfect crystal, and the semilocal search for the defect's structures."]}}